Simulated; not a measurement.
{"formula": "Ac(CN2)Br", "space_group": "P2_1/m", "property": "spin–orbit splittings at the band edges", "method": {"name": "r²SCAN with spin–orbit coupling", "program": "dft", "known_error": "In our tests on 11 semiconductors with no atom heavier than tellurium, r²SCAN's split-off energies were typically 5% under the measured ones (in Carrier and Wei, arXiv:cond-mat/0403409), while its gaps are usually too narrow, and its spin splittings have had only one test against measurement (Sakano et al., arXiv:1205.3005)."}, "notes": ["The bands, and so the gap, were made self-consistent with spin–orbit coupling, with no atom moved.", "The crystal has an inversion, which with time reversal keeps every level twofold, so no band's spins are split.", "Coordinates of k are in the reciprocal axes of the conventional cell.", "The remaining notes are on the crystal's structure and ground state.", "The gap in r²SCAN is typically 20 to 30% too narrow, by our tests."], "values": {"r²SCAN_gap_without_the_coupling_eV": 4.23, "r²SCAN_gap_with_the_coupling_eV": 4.22, "valence_top_at": "zone-boundary point k = (0.5, 0, −0.5)", "conduction_bottom_at": "Γ", "valence_spin_splitting_meV": 0, "valence_spin_splitting_coefficient_α_eV_Å": 0, "conduction_spin_splitting_meV": 0, "conduction_spin_splitting_coefficient_α_eV_Å": 0}, "structure": {"cell": {"a": 5.477, "b": 4.245, "c": 8.043, "beta": 99.76}, "sites": [["Ac", "2e", 0.18, 0.25, 0.2248], ["C", "2e", 0.3458, 0.25, 0.8633], ["N", "2e", 0.1259, 0.25, 0.8831], ["N", "2e", 0.5628, 0.25, 0.8482], ["Br", "2e", 0.7404, 0.25, 0.4519]], "relaxed_in": "r²SCAN", "starting_structure": "a calculated one from the Alexandria database"}, "ground_state": {"method": "r²SCAN", "program": "dft", "energy_above_hull_meV_per_atom": 0, "magnetic_order": "none"}, "notes_on_the_results": {"notes": ["Without the coupling, neither edge is a threefold level that lies clear of the other bands, so no split-off energy is given."]}, "run_times": {"this_property": ["r²SCAN+SOC single point with band energies (10 atoms, 48 k-points, with a search for the band edges over many further k-points): 97 s on 16 vCPUs (AMD EPYC)."]}}